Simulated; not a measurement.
{"formula": "Y17Al12", "space_group": "I-43m", "property": "plasma frequency and Fermi velocity", "method": {"name": "r²SCAN", "program": "The DFT code and BoltzTraP2 26.3.1", "known_error": "In our tests on 28 metals, its plasma frequencies missed the measured ones by 13% in the median and were mostly too high, most of all in the magnets Fe and FeSn, at 1.7 and 2.6 times the measured."}, "notes": ["BoltzTraP2 interpolated the bands from 104 irreducible k-points. The sums over the Fermi surface are at 300 K, without spin–orbit coupling. The plasma frequency is Drude's, unscreened. All electrons are taken to have one mean free path λ, which isn't calculated. Correlations that make electrons heavier are left out."], "structure": {"cell": {"a": 11.236}, "sites": [["Y", "2a", 0, 0, 0], ["Y", "8c", 0.1675, 0.1675, 0.1675], ["Y", "24g", 0.1439, 0.1439, 0.451], ["Al", "24g", 0.087, 0.087, 0.7273]], "relaxed_in": "r²SCAN", "starting_structure": "a calculated one from the Alexandria database"}, "values": {"plasma_frequency_eV": 1.16, "rms_fermi_velocity_1e5_m_per_s": 1.54, "resistivity_times_mean_free_path_1e-16_ohm_m2": 63.4}, "ground_state": {"method": "r²SCAN", "program": "dft", "energy_above_hull_meV_per_atom": 98, "magnetic_order": "none"}, "notes_on_the_results": {"notes": ["On their own k-mesh, these sums have 0.53 states per eV and atom at the Fermi level."]}, "run_times": {"this_property": ["r²SCAN single point with band energies, 7 runs (29 atoms, 4×4×4 k-mesh): from 9 s (bands at 10 k-points) to 4.2 min (bands at 320 k-points) on 16 vCPUs, summing to 13 min.", "BoltzTraP2, band interpolation and Boltzmann transport, 4 runs (29 atoms): from 2 s (16 bands, 10 irreducible k-points) to 5 s (17 bands, 104 irreducible k-points) on 4 vCPUs (AMD EPYC), summing to 13 s.", "Together these used 3.5 vCPU-hours."]}}